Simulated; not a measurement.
{"step": "Al(CH3CH(CH2)CH3)(iPr-amd)* → Al(CH3CH(CH2)CH3)* + iPr-amd*", "abbreviations": {"CH3CH(CH2)CH3": "isobutyl, C4H9", "iPr-amd": "N,N'-diisopropylacetamidinate, C8H17N2"}, "face": "NiAl(100)", "about": "Part of a network of reactions for the thermal atomic layer deposition of NiAl on itself. The slab was cut from the crystal at rev-vdW-DF2's lattice (a = 2.881 Å), and is 8.6 Å thick, with its lowest 57% of atoms held and Al outermost. In rev-vdW-DF2 its surface energy is 26% above that of the lowest face that was tried, (110), at chemical potentials midway between those of the film's equilibria with its two neighbouring solids. In rev-vdW-DF2's tests of this slab with Cl, CO and an adatom, a finer k-mesh than the energies' moved an energy of adsorption by up to 0.02 eV (1.4%), a wider cell (where the site was the same) by 0.007 eV (0.4%), and more held layers by 0.03 eV (1.9%), where the percentages are of those energies' mean size.", "method": "Plane-wave PAW DFT in our DFT code. rev-vdW-DF2 made the structures and vibrations, from starts that learned potentials proposed, and r²SCAN+rVV10, optB88-vdW and RPBE are single points on those structures. optB88-vdW is close kin to rev-vdW-DF2, so their agreement shows little, and RPBE has no dispersion, so it binds large fragments too weakly. A star marks what is adsorbed. Each fragment is alone in its cell on a clean face, where a film that grows is crowded and rough. Energies are electronic, with no zero-point energy unless they say so. The slab is Al72Ni54, with its lowest 72 atoms held, in a cell of 1.49 nm² by 27.5 Å, with a dipole correction. Its k-mesh is 2×2 shifted for structures and 3×3 shifted for energies, which are extrapolated from a Gaussian smearing of 0.2 eV. Each energy had a search for lower electronic states. rev-vdW-DF2's also tested for a magnet, and the other methods have spin only where it found one. Wavenumbers are with the slab held still, so by the reduced mass the stretch of a bond to one of its atoms is too low, by up to about half where that atom is much the lighter. Reactants and products are each at their lowest found, and apart, from runs that aren't among those timed here. Atoms count as bonded within 1.22 times the sum of their covalent radii plus 0.1 Å, and hollows of different stacking aren't told apart.", "search": "The learned potential PET-MAD began 32 scans, and refined the lowest, which it also tried at 24 other places. Another learned potential climbed from 32 copies of the lowest tops. DFT tried 3 of the lowest paths, and a lower one may exist. Moves between sites and conformers are taken to be faster than the step. One calculator jumped between all these structures, which is the likely cause of any warning on its trajectory's energy.", "known_errors": ["Against 15 barriers of small molecules on Ru, Rh, Ir and NiAl, derived from measurements (three are those of functionals that match molecular beams, one of them RPBE), the mean absolute error was 0.41 eV (46% of the mean size) in rev-vdW-DF2, 0.50 (55%) in r²SCAN+rVV10, 0.35 (39%) in optB88-vdW and 0.16 (18%) in RPBE. On average rev-vdW-DF2 put the 7 from the gas 0.56 eV (77%) too low, the 5 splittings on the surface 0.29 eV (31%) too low and the 3 recombinations 0.28 eV (22%) too high. In rev-vdW-DF2, 29 differences between them of over 0.2 eV (0.87 on average) were 58% off, and 86% had the right sign. So rev-vdW-DF2 missed our pass mark (0.2 eV and 25%, with differences under 50% off and 85% right in sign). RPBE met it. Trends between faces are barely tested. No measured case had a halogen, a precursor or a large ligand, or was on Mo or a silicide.", "In all 26 whole reactions that were checked against tabulated enthalpies (of metal halides, carbonyls and RuO₄), all four methods put the way from the gaseous precursor to the film too far uphill, by a mean 1.6 to 1.9 eV a molecule (47% to 57% of the mean size). Their spread doesn't show this error, and how it's shared among the steps is unknown.", "A random 162 steps were searched again on PET-MAD alone, about three times as hard and from another seed. In rev-vdW-DF2 its top was over 0.1 eV lower (about 14% of a typical barrier) in 24, and that much higher in 11. Only 10 of the lower ones were converged saddles that lead to the products, and those were at most 0.5 eV lower.", "As a test of the program alone, VASP made r²SCAN+rVV10 single points on the same structures for 1099 steps of smaller fragments without spin. Its barriers differed from our DFT code's by a mean 0.004 eV (0.6% of their mean size), and by at most 0.03."], "outcome": "The top is a saddle that was converged on DFT's forces, with a negative curvature along its mode. DFT relaxations from its two sides gave the structures before and after it. Those could stop at 0.05 eV/Å, so either may be a shelf and no true minimum. It's the highest point of a path of several stages, not all of which DFT followed.", "top_above_the_reactants_eV": {"rev-vdW-DF2": 0.94, "r²SCAN+rVV10": 1.09, "optB88-vdW": 0.98, "RPBE": 0.79, "range": "0.30 eV, 32% of their mean size (0.15 eV without RPBE)"}, "reaction_energy_eV": {"rev-vdW-DF2": -0.46, "r²SCAN+rVV10": -0.43, "optB88-vdW": -0.4, "RPBE": -1.26, "range": "0.86 eV, 135% of their mean size (0.06 eV without RPBE)", "signs": "agree"}, "rates": {"about": "By transition-state theory, at kT/h over the highest in free energy of the top and the two sides, with no tunnelling, diffusion or count of equivalent paths. Where two fragments meet, a constant is per site, and is to be multiplied by both coverages. The adsorbate's atoms vibrate harmonically on a rigid slab, with imaginary modes and those under 50 cm⁻¹ raised to that, which understates the entropy of what is loosely bound.", "°C": [200, 300, 400], "forward": {"rev-vdW-DF2_zero_point_change_to_the_top_eV": -0.05, "rev-vdW-DF2_prefactor_over_the_top_at_300_°C_per_s": "1.2e+13", "log10_rate_constant_per_s": {"rev-vdW-DF2": [3.5, 5.2, 6.4], "r²SCAN+rVV10": [1.9, 3.9, 5.3], "optB88-vdW": [3.0, 4.8, 6.1], "RPBE": [5.1, 6.6, 7.6], "range": [3.2, 2.7, 2.3], "range_without_RPBE": [1.6, 1.3, 1.1]}}, "backward": {"rev-vdW-DF2_zero_point_change_to_the_top_eV": -0.08, "rev-vdW-DF2_prefactor_over_the_top_at_300_°C_per_s": "1.5e+11", "log10_rate_constant_per_s": {"rev-vdW-DF2": [-3.0, -0.5, 1.2], "r²SCAN+rVV10": [-4.1, -1.5, 0.4], "optB88-vdW": [-2.7, -0.3, 1.4], "RPBE": [-9.8, -6.1, -3.5], "range": [7.1, 5.8, 4.9], "range_without_RPBE": [1.4, 1.2, 1.0]}}}, "in_rev-vdW-DF2": {"apart": {"Al(CH3CH(CH2)CH3)(iPr-amd)*": "Al to 3 Al; C to 1 Al; N to 1 Al (×2)", "Al(CH3CH(CH2)CH3)*": "Al to 4 Al", "iPr-amd*": "N to 1 Al (×2)"}, "along_the_path": {"before": {"eV_against_the_top_on_the_structures_mesh": -0.34, "parting_Al1–N31_Å": 2.08, "bonded": "Al to 4 Al; C to 1 Al; N to 2 Al; N to 1 Al"}, "top": {"eV_against_the_top_on_the_structures_mesh": 0.0, "parting_Al1–N31_Å": 3.12, "bonded": "Al to 2 Al; C to 1 Al; N to 2 Al; N to 1 Al"}, "after": {"eV_against_the_top_on_the_structures_mesh": -1.18, "parting_Al1–N31_Å": 5.18, "bonded": "Al to 4 Al; C to 1 Al; N to 2 Al; N to 1 Al"}}, "at_the_top": {"bonds_to_the_slab_Å": {"Al1–Al(s)": [2.57, 2.57], "C19–Al(s)": [2.14], "N20–Al(s)": [1.99, 2.1], "N31–Al(s)": [1.93]}, "own_bonds_Å": {"Al1–C2": 2.0, "C2–C5": 1.55, "C5–C7": 1.53, "C5–C11": 1.53, "C15–C19": 1.54, "C19–N20": 1.54, "N20–C21": 1.52, "C21–C23": 1.53, "C21–C27": 1.53, "C19–N31": 1.5, "N31–C32": 1.49, "C32–C34": 1.54, "C32–C38": 1.52}, "bader_charge_e": "not given, as its basins were doubtful", "work_function_eV": {"clean": 4.24, "with_it": 3.69}, "largest_move_of_a_slab_atom_Å": 0.2, "wavenumbers_cm-1": "60i 21 42 64 73 89 93 95 106 120 127 152 167 179 188 192 199 214 219 223 238 258 263 272 277 287 335 348 375 376 400 407 411 421 452 488 563 571 620 626 658 724 764 797 824 837 885 891 894 904 912 923 926 935 949 990 1008 1033 1039 1064 1087 1091 1108 1113 1130 1144 1149 1152 1181 1279 1283 1300 1307 1308 1335 1336 1337 1341 1357 1358 1360 1367 1386 1388 1406 1407 1418 1426 1429 1431 1434 1437 1441 1445 1446 1450 1464 2828 2845 2852 2881 2907 2908 2911 2912 2930 2942 2946 2950 2951 2957 2964 2969 2976 2984 2984 2989 2996 3000 3003 3023 3033 3068", "structure_Å": "Al1 0.00 0.00 2.12; C2 -0.05 0.44 4.06; H3 -0.89 -0.12 4.51; H4 0.87 0.12 4.59; C5 -0.26 1.96 4.27; H6 -1.01 2.33 3.54; C7 -0.81 2.25 5.67; H8 -1.77 1.74 5.84; H9 -0.96 3.33 5.82; H10 -0.10 1.90 6.44; C11 1.04 2.74 4.03; H12 0.88 3.82 4.14; H13 1.43 2.56 3.01; H14 1.81 2.43 4.75; C15 3.24 -4.25 2.80; H16 3.41 -3.83 3.80; H17 4.22 -4.60 2.43; H18 2.62 -5.15 2.92; C19 2.62 -3.31 1.75; N20 3.51 -2.07 1.52; C21 3.94 -1.46 2.84; H22 3.21 -1.83 3.58; C23 5.34 -1.89 3.26; H24 5.50 -2.97 3.20; H25 5.55 -1.57 4.30; H26 6.10 -1.41 2.62; C27 3.84 0.07 2.91; H28 3.95 0.40 3.95; H29 4.65 0.55 2.33; H30 2.88 0.44 2.54; N31 1.20 -2.88 1.94; C32 0.47 -3.57 3.03; H33 0.69 -4.65 2.97; C34 0.83 -3.07 4.44; H35 1.91 -3.00 4.61; H36 0.39 -2.07 4.61; H37 0.41 -3.75 5.19; C38 -1.05 -3.45 2.91; H39 -1.53 -3.88 3.80; H40 -1.45 -4.02 2.04; H41 -1.38 -2.41 2.79; Al(s) 0.77 1.36 0.08; Al(s) -1.40 -0.67 0.07; Al(s) 2.68 -4.57 0.01; Al(s) 4.70 -2.60 0.02; Al(s) 2.72 -0.78 0.06; Al(s) 0.59 -2.67 0.12"}}, "notes": ["Whatever has over nine atoms other than H is in a wider cell than the rest. Each energy is taken against its own cell's clean slab."], "run_times": ["a search for a fragment's poses with the learned potential PET-MAD (167 atoms): 2,370 s on 16 vCPUs (Intel Xeon).", "a search for a step's saddles with the learned potential PET-MAD (167 atoms): 5,714 s on 16 vCPUs (Intel Xeon).", "rev-vdW-DF2 search for a saddle and its ends in our DFT code, with the learned potential PET-MAD choosing the steps, 2 runs (167 atoms): 860 to 1,817 s each on 16 vCPUs (AMD EPYC).", "rev-vdW-DF2 relaxation of a slab in our DFT code (126 atoms): 69 s on 16 vCPUs (Intel Xeon).", "rev-vdW-DF2 single point on a slab in our DFT code, with a search for lower electronic states, 2 runs (126 atoms): 41 to 721 s each on 16 vCPUs (AMD EPYC).", "r²SCAN+rVV10 single point on a slab in our DFT code, with a search for lower electronic states, 2 runs (126 to 167 atoms): 311 to 359 s each on 16 vCPUs (AMD EPYC, Intel Xeon).", "optB88-vdW single point on a slab in our DFT code, with a search for lower electronic states, 2 runs (126 to 167 atoms): 108 to 259 s each on 16 vCPUs (AMD EPYC, Intel Xeon).", "RPBE single point on a slab in our DFT code, with a search for lower electronic states, 2 runs (126 to 167 atoms): 173 to 196 s each on 16 vCPUs (Intel Xeon).", "searches for saddles and their ends with a learned potential, and not DFT (167 atoms): 37 s on one shared H100.", "a run of our DFT code that needed more memory (167 atoms): 2,079 s on 16 vCPUs (Intel Xeon).", "rev-vdW-DF2 single point on a slab in our DFT code, with a search for lower electronic states (167 atoms): 464 s on 32 vCPUs (AMD EPYC).", "rev-vdW-DF2 force constants of an adsorbate by finite differences in our DFT code, 7 runs (167 atoms): 748 to 3,325 s each on 16 vCPUs (AMD EPYC, Intel Xeon)."]}